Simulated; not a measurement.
{"formula": "Cs2TlCd2Br7", "space_group": "I4/mmm", "property": "Bader charges", "method": {"name": "r²SCAN+rVV10, with Bader's analysis of the density", "program": "our DFT code", "known_error": "In our tests on over 100 crystals, our DFT code's and VASP's mean charges of an element differed by 0.01 e in the median, and by about 0.3 e at most, in perchlorates, where our DFT code's match a calculation with all the electrons."}, "notes": ["Sites are numbered by element in the order of the structure's list, and are given only where an element's atoms differ by 0.05 e or more.", "A Bader charge is not an oxidation state: in a salt it's usually smaller, and in an alloy it also counts how the atoms share the space.", "Our own script averages the atoms' charges, and gives any maximum of the density on a bond between two like atoms of a non-metal or metalloid to those atoms.", "The values leave out spin–orbit coupling.", "The remaining notes are on the crystal's structure and ground state.", "Without spin–orbit coupling, the gap in r²SCAN+rVV10 of a halide of Tl or Pb is typically about 10% too narrow."], "structure": {"cell": {"a": 5.463, "c": 28.105}, "sites": [["Cs", "4e", 0, 0, 0.1781], ["Tl", "2a", 0, 0, 0], ["Cd", "4e", 0, 0, 0.4016], ["Br", "2b", 0, 0, 0.5], ["Br", "4e", 0, 0, 0.3055], ["Br", "8g", 0, 0.5, 0.0896]], "relaxed_in": "r²SCAN+rVV10", "starting_structure": "a calculated one from the Alexandria database"}, "values": {"mean_charges_e": {"Cs": 0.85, "Tl": 0.78, "Cd": 1.09, "Br": -0.67}, "charges_of_unlike_sites_e": {"Br1": -0.63, "Br2": -0.72, "Br3": -0.65}, "mean_basin_volumes_Å3": {"Cs": 39.5, "Tl": 34.3, "Cd": 16.4, "Br": 37.5}}, "ground_state": {"method": "r²SCAN+rVV10", "program": "our DFT code", "energy_above_hull_meV_per_atom": 43, "magnetic_order": "none"}, "notes_on_the_results": {"notes": ["The basins leave out 3% of the cell, where the density is under 0.001 electrons per bohr³."]}, "run_times": {"this_property": ["Our DFT code, r²SCAN+rVV10 single point with Bader charges (12 atoms, 100 k-points): 35 s on 4 vCPUs (Intel Xeon)."]}}